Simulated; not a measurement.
{"material": "amorphous SiO₂/largely crystalline HfO₂ with an oxide layer of 75% Ti and 25% Pr", "family": "dipole layers between amorphous silica and largely crystalline hafnia", "design": {"dopant": "Ti", "codopant": "Pr", "share": 25}, "added_cations_1e14_per_cm2": {"Pr": 1.81, "Ti": 5.44}, "method": "Learned potentials made this structure. NEP89 quenched the two films, and PET-MAD relaxed them, and then, with every mass set to 25 u, melted the middle of the stack at 5000 K, held it at 3200 K for 4.5 ps, cooled it to 1400 K in 9 ps and then to 100 K, and relaxed it. r²SCAN in our DFT code at 500 eV (PAW, Γ point, dipole correction) then relaxed it for up to 12 steps, towards 0.12 eV/Å. Atoms tagged 0 stayed where the potentials put them, and those tagged 2 moved as one body. The undoped stacks' and crystalline oxides' values were calculated beforehand in our DFT code, with the same PAW files. A threshold shift is the vacuum step of a blank, which is the same stack with a layer of HfO₂, less this stack's. The learned potential is poor for open 4f shells, so it melted La in place of Pr, and only the DFT relaxation tells the two apart. There Pr is trivalent, with its 4f electrons held in the core, so their levels are left out of the gap.", "check_against_measurements": "This method missed its check: for six elements, differences between mean shifts were 0.32 V off, where 0.25 was allowed and predicting no change gives 0.44. That supports a large change's direction, and not its size. The other quantities are unchecked. No measured shift was compared for Pr. Measured with Ti alone, in other stacks: about +0.25 V for 1 nm of its oxide (Maeng et al., Applied Physics Letters 96, 082905, 2010).", "limits": "There is no silicon channel, gate metal or fixed charge, and the layer was put at the interface by hand. The potentials have no explicit long-range electrostatics. PET-MAD's energies favour large dipoles more than r²SCAN's do, so it probably exaggerates differences between layers. The slab's free faces can set its gap. The melt's height is fixed by an assumed volume for each oxide, which the added thickness mostly repeats.", "note": "This is one small glass. Its step scatters from glass to glass by 0.6 to 1.2 V, depending on the layer, so only the mean of many is a prediction. A state's shares are as our DFT code divides it among the atoms, and another division would give other shares.", "caution": "Some of these results are doubtful; see the notes after them.", "zero_of_the_shifts": "The blank only adds HfO₂ to HfO₂, which should shift nothing, yet its vacuum step lies 0.26 ± 0.05 V from that of the stack with no layer, for an unknown cause. So the zero of these shifts is unsure by about that much, and those from the blank were mostly more negative than the measured ones. This layer's mean shift is negative from the blank and positive from the stack with no layer, so the calculation doesn't show which way it moves a threshold.", "threshold_shift_of_all_cells_V": {"mean": -0.144, "standard_error": 0.068, "cells": 127, "mean_from_the_stack_with_no_layer": 0.122}, "r2SCAN": {"vacuum_step_hafnia_less_silica_eV": -1.201, "slab_gap_eV": 3.143, "highest_filled_state_shares": {"Si": 0.0, "O": 0.95, "Hf": 0.05, "Ti": 0.0, "Pr": 0.0}, "lowest_empty_state_shares": {"Si": 0.01, "O": 0.2, "Hf": 0.01, "Ti": 0.77, "Pr": 0.01}, "threshold_shift_V": -0.04, "largest_force_left_eV_per_angstrom": 0.092, "dopants": {"Pr": {"effective_coordination_number": 5.88, "oxygen_bond_angstrom": 2.452, "share_of_its_oxygens_on_Si": 0.23, "share_of_its_oxygens_on_Hf": 0.69}, "Ti": {"effective_coordination_number": 4.68, "oxygen_bond_angstrom": 1.893, "share_of_its_oxygens_on_Si": 0.41, "share_of_its_oxygens_on_Hf": 0.41}}, "Si_O_Si_bridges": 43, "oxygens_on_one_Si": 10, "O_O_bonds": 0}, "structure_from_the_learned_potentials": {"cell_angstrom": [10.5, 10.5, 29.0], "elements": "Si Si O O O O Si Si O Si Si Si O O Si O O O O O Si Si Si O Si Si O O Si Si O Si O O O O O Si Si O O O O O O O O O O O Si O Si O O O Si O O O Si O O O O O O O O Si Si O O O O O Hf Hf Hf O O O Hf O O O O O Hf O Hf O Hf O O O O Hf O O Hf O Hf Hf Hf O O Hf Hf O Hf O O O O O Hf O O O O O Hf Hf Hf O Hf O Hf O O O O O O Hf O O O O O Hf O Hf Ti Ti Ti O O O O O O O O Ti O O Ti Ti O O Pr O O Pr O", "tags": "11101110100010000010101010011111000100001110011001001010010111100110010111211111121212222121212112221222111211222212111221212112221111222222112111111111111111111111111", "positions_angstrom": [[0.084, 0.351, 10.978], [8.137, 1.016, 9.183], [0.674, 8.053, 14.528], [2.651, 1.291, 7.226], [5.362, 3.49, 13.182], [7.452, 10.141, 12.216], [3.232, 0.14, 12.713], [8.625, 1.405, 6.116], [9.834, 9.613, 15.784], [2.862, 2.906, 7.156], [1.826, 6.92, 8.509], [10.411, 3.842, 6.067], [0.031, 3.869, 13.331], [6.499, 3.457, 7.39], [7.624, 4.631, 7.434], [4.256, 3.054, 6.235], [7.015, 5.874, 6.61], [8.949, 10.359, 5.694], [3.213, 9.712, 11.357], [7.37, 8.236, 5.568], [7.769, 0.858, 13.284], [3.783, 0.12, 7.263], [2.595, 4.253, 10.026], [3.461, 9.398, 6.232], [7.255, 8.543, 11.803], [7.291, 8.768, 8.774], [8.755, 1.414, 7.76], [8.062, 7.558, 12.844], [6.874, 3.832, 12.825], [7.957, 3.911, 10.238], [0.033, 1.698, 11.85], [3.848, 3.323, 12.626], [2.096, 7.242, 5.363], [6.136, 8.044, 7.884], [7.091, 1.838, 5.63], [2.969, 3.907, 13.85], [9.135, 4.276, 6.979], [0.604, 6.722, 5.85], [6.324, 7.329, 6.421], [3.176, 3.6, 8.615], [10.483, 9.615, 12.06], [6.856, 0.748, 14.605], [7.569, 2.368, 9.857], [7.843, 4.937, 8.998], [9.776, 2.42, 5.485], [7.601, 8.189, 10.26], [1.756, 8.309, 9.39], [1.421, 3.504, 6.65], [3.222, 7.095, 7.686], [9.413, 3.955, 10.896], [3.409, 7.758, 6.208], [8.639, 8.682, 7.815], [7.589, 6.625, 14.126], [4.869, 7.239, 5.699], [1.883, 0.047, 13.646], [10.0, 7.893, 5.585], [8.78, 8.806, 6.167], [1.391, 0.287, 10.005], [7.026, 10.352, 9.022], [6.906, 4.445, 11.338], [0.101, 3.329, 11.814], [2.806, 8.896, 16.204], [1.379, 3.552, 10.818], [5.224, 0.85, 7.039], [3.758, 9.966, 8.724], [7.708, 2.413, 12.797], [2.08, 5.74, 9.601], [0.204, 5.249, 5.23], [0.657, 6.54, 7.468], [2.563, 9.665, 9.837], [5.748, 2.313, 6.518], [9.295, 0.322, 10.042], [3.751, 4.124, 11.193], [6.21, 2.469, 20.075], [7.899, 2.471, 23.765], [8.876, 9.415, 19.878], [7.383, 5.974, 18.512], [4.839, 4.087, 19.613], [4.631, 7.652, 19.67], [3.683, 5.774, 19.778], [3.416, 0.72, 17.905], [2.649, 5.975, 23.758], [10.067, 7.772, 19.624], [10.34, 2.473, 23.708], [0.893, 0.722, 18.13], [7.901, 5.969, 23.76], [2.642, 9.474, 23.762], [10.294, 7.726, 21.751], [9.045, 7.722, 23.337], [3.293, 7.261, 13.836], [6.458, 9.47, 22.237], [0.91, 2.455, 20.081], [9.046, 0.72, 23.34], [0.918, 6.061, 19.909], [7.572, 4.217, 21.948], [6.131, 7.267, 14.548], [0.704, 6.378, 16.389], [3.792, 0.722, 23.338], [5.044, 0.72, 21.753], [7.574, 0.718, 21.952], [2.113, 2.399, 18.357], [5.045, 7.72, 21.751], [3.792, 7.723, 23.335], [3.795, 4.222, 23.339], [10.039, 0.677, 19.609], [6.156, 9.533, 20.087], [3.451, 4.017, 17.954], [1.209, 5.975, 22.232], [7.362, 9.402, 18.448], [8.406, 2.306, 16.274], [6.459, 5.969, 22.236], [7.573, 7.722, 21.95], [5.044, 4.221, 21.754], [10.296, 0.722, 21.752], [0.956, 9.462, 20.09], [10.341, 5.974, 23.705], [2.303, 5.721, 18.21], [3.008, 7.613, 18.378], [3.613, 2.412, 19.848], [2.322, 7.726, 21.943], [2.324, 0.725, 21.946], [3.67, 9.517, 19.764], [6.458, 2.468, 22.238], [7.549, 2.554, 18.179], [1.206, 9.475, 22.232], [8.925, 2.492, 19.644], [4.796, 0.752, 19.641], [10.337, 9.475, 23.707], [1.209, 2.474, 22.234], [2.647, 2.474, 23.763], [0.866, 4.154, 18.149], [8.641, 0.529, 17.989], [8.859, 6.034, 19.903], [6.11, 0.851, 18.078], [5.083, 9.47, 23.705], [9.046, 4.219, 23.335], [5.089, 2.47, 23.711], [5.091, 5.974, 23.711], [7.894, 9.471, 23.77], [2.323, 4.224, 21.948], [6.174, 5.91, 20.127], [10.025, 4.29, 19.62], [10.295, 4.22, 21.749], [2.196, 9.508, 18.281], [4.83, 8.091, 13.544], [8.396, 0.39, 15.925], [0.26, 9.748, 13.872], [4.555, 2.612, 15.828], [9.224, 0.576, 14.008], [5.677, 8.123, 11.965], [6.243, 4.232, 18.116], [4.388, 9.936, 13.676], [8.631, 7.641, 17.897], [8.724, 4.43, 17.924], [7.146, 9.655, 16.426], [9.948, 7.776, 16.318], [0.479, 8.353, 17.885], [7.48, 4.993, 13.825], [2.29, 7.361, 15.404], [3.271, 3.807, 15.699], [3.579, 1.697, 12.425], [8.675, 6.687, 15.331], [10.126, 4.017, 15.582], [1.768, 2.899, 16.194], [6.07, 7.656, 18.241], [4.872, 0.406, 15.954], [3.08, 5.772, 16.177]]}, "structure_after_r2SCAN": {"cell_angstrom": [10.5, 10.5, 29.0], "elements": "Si Si O O O O Si Si O Si Si Si O O Si O O O O O Si Si Si O Si Si O O Si Si O Si O O O O O Si Si O O O O O O O O O O O Si O Si O O O Si O O O Si O O O O O O O O Si Si O O O O O Hf Hf Hf O O O Hf O O O O O Hf O Hf O Hf O O O O Hf O O Hf O Hf Hf Hf O O Hf Hf O Hf O O O O O Hf O O O O O Hf Hf Hf O Hf O Hf O O O O O O Hf O O O O O Hf O Hf Ti Ti Ti O O O O O O O O Ti O O Ti Ti O O Pr O O Pr O", "tags": "11101110100010000010101010011111000100001110011001001010010111100110010111211111121212222121212112221222111211222212111221212112221111222222112111111111111111111111111", "positions_angstrom": [[0.118, 0.344, 10.919], [8.12, 1.023, 9.174], [0.628, 7.876, 14.312], [2.651, 1.291, 7.226], [5.374, 3.283, 13.061], [7.396, 9.962, 12.117], [3.236, 0.007, 12.616], [8.625, 1.405, 6.116], [9.843, 9.443, 15.572], [2.862, 2.906, 7.156], [1.826, 6.92, 8.509], [10.411, 3.842, 6.067], [-0.012, 3.874, 13.224], [6.499, 3.457, 7.39], [7.624, 4.631, 7.434], [4.256, 3.054, 6.235], [7.015, 5.874, 6.61], [8.949, 10.359, 5.694], [3.148, 9.562, 11.29], [7.37, 8.236, 5.568], [7.746, 0.71, 13.124], [3.783, 0.12, 7.263], [2.621, 4.263, 10.007], [3.461, 9.398, 6.232], [7.24, 8.37, 11.715], [7.291, 8.768, 8.774], [8.755, 1.414, 7.76], [8.036, 7.359, 12.733], [6.88, 3.662, 12.74], [7.955, 3.87, 10.193], [0.15, 1.657, 11.838], [3.876, 3.155, 12.468], [2.096, 7.242, 5.363], [6.136, 8.044, 7.884], [7.091, 1.838, 5.63], [2.934, 3.736, 13.631], [9.135, 4.276, 6.979], [0.604, 6.722, 5.85], [6.324, 7.329, 6.421], [3.176, 3.6, 8.615], [10.542, 9.544, 11.923], [6.838, 0.65, 14.445], [7.48, 2.36, 9.793], [7.843, 4.937, 8.998], [9.776, 2.42, 5.485], [7.666, 8.099, 10.188], [1.69, 8.322, 9.324], [1.421, 3.504, 6.65], [3.222, 7.095, 7.686], [9.444, 3.815, 10.762], [3.409, 7.758, 6.208], [8.639, 8.682, 7.815], [7.532, 6.425, 13.998], [4.869, 7.239, 5.699], [1.917, -0.058, 13.59], [10.0, 7.893, 5.585], [8.78, 8.806, 6.167], [1.4, 0.3, 9.917], [7.026, 10.352, 9.022], [6.944, 4.411, 11.32], [0.128, 3.29, 11.746], [2.828, 8.65, 15.905], [1.417, 3.557, 10.79], [5.224, 0.85, 7.039], [3.758, 9.966, 8.724], [7.724, 2.258, 12.619], [2.111, 5.757, 9.609], [0.204, 5.249, 5.23], [0.657, 6.54, 7.468], [2.532, 9.641, 9.776], [5.748, 2.313, 6.518], [9.277, 0.376, 10.061], [3.826, 4.04, 11.094], [6.17, 2.241, 19.758], [7.85, 2.238, 23.441], [8.842, 9.184, 19.601], [7.354, 5.756, 18.208], [4.796, 3.864, 19.294], [4.596, 7.413, 19.356], [3.636, 5.538, 19.475], [3.384, 0.48, 17.601], [2.6, 5.743, 23.435], [10.022, 7.536, 19.328], [10.291, 2.241, 23.384], [0.859, 0.486, 17.818], [7.852, 5.737, 23.436], [2.593, 9.242, 23.439], [10.245, 7.494, 21.427], [8.996, 7.49, 23.014], [3.223, 7.059, 13.518], [6.409, 9.238, 21.914], [0.872, 2.229, 19.756], [8.997, 0.487, 23.016], [0.873, 5.828, 19.596], [7.522, 3.985, 21.624], [6.04, 7.031, 14.349], [0.679, 6.14, 16.103], [3.743, 0.489, 23.014], [4.996, 0.488, 21.429], [7.525, 0.486, 21.628], [2.078, 2.158, 18.046], [4.996, 7.487, 21.427], [3.744, 7.491, 23.011], [3.746, 3.99, 23.016], [10.008, 0.438, 19.299], [6.113, 9.298, 19.768], [3.41, 3.796, 17.652], [1.16, 5.743, 21.908], [7.345, 9.145, 18.159], [8.425, 2.104, 16.052], [6.41, 5.737, 21.913], [7.524, 7.489, 21.626], [4.996, 3.988, 21.431], [10.247, 0.489, 21.428], [0.923, 9.231, 19.771], [10.292, 5.742, 23.381], [2.262, 5.501, 17.911], [2.976, 7.382, 18.083], [3.576, 2.179, 19.53], [2.274, 7.493, 21.62], [2.275, 0.492, 21.623], [3.635, 9.285, 19.455], [6.409, 2.235, 21.914], [7.499, 2.343, 17.903], [1.157, 9.242, 21.909], [8.893, 2.264, 19.334], [4.761, 0.521, 19.328], [10.288, 9.242, 23.384], [1.16, 2.241, 21.911], [2.598, 2.242, 23.44], [0.819, 3.931, 17.835], [8.61, 0.284, 17.718], [8.806, 5.798, 19.622], [6.09, 0.632, 17.776], [5.034, 9.238, 23.382], [8.997, 3.986, 23.012], [5.04, 2.238, 23.388], [5.042, 5.742, 23.387], [7.845, 9.238, 23.447], [2.274, 3.991, 21.624], [6.123, 5.685, 19.805], [9.982, 4.064, 19.317], [10.246, 3.987, 21.426], [2.178, 9.274, 17.981], [4.777, 7.885, 13.326], [8.378, 0.2, 15.708], [0.285, 9.621, 13.731], [4.505, 2.365, 15.561], [9.201, 0.397, 13.82], [5.661, 7.933, 11.775], [6.208, 4.009, 17.808], [4.407, 9.751, 13.514], [8.609, 7.431, 17.653], [8.69, 4.224, 17.636], [7.128, 9.412, 16.135], [9.954, 7.595, 16.043], [0.462, 8.111, 17.593], [7.454, 4.784, 13.791], [2.27, 7.126, 15.108], [3.244, 3.571, 15.455], [3.606, 1.536, 12.244], [8.606, 6.506, 15.201], [10.1, 3.875, 15.471], [1.732, 2.664, 15.92], [6.029, 7.423, 17.922], [4.877, 0.158, 15.726], [3.057, 5.569, 15.902]]}, "notes_on_the_results": {"known_limit": "Where our DFT code holds a lanthanide's 4f shell in the core, it uses pslibrary's PAW files with an added f projector. That projector was set by agreement with VASP, so a repeat in VASP isn't wholly independent. "}, "run_times": ["melt and quench of 2 cells with the learned potential PET-MAD, 64 runs (167 atoms): 2,218 to 6,392 s each on 4 vCPUs (AMD EPYC, Intel Xeon).", "r²SCAN relaxation in our DFT code, 128 runs (167 atoms): 130 to 1,013 s each on 16 vCPUs (AMD EPYC, Intel Xeon).", "HSE06 single point in our DFT code, 4 runs (167 atoms): 500 to 757 s each on 16 vCPUs (AMD EPYC)."]}